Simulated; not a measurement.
{"formula": "La5Bi4As", "space_group": "I4/mmm", "property": "orbital make-up of the electronic states", "method": {"name": "r²SCAN+rVV10, with Löwdin's projections of the states", "program": "our DFT code", "known_error": "In our tests on 61 crystals, our DFT code and VASP agreed within 0.05 eV on a centre and 1 point on a share nine times in ten, but another choice of orbitals often changes a share by 10 to 60% of itself, and typically moves a centre by 0.1 eV, or by 0.3 for an early metal's d and 0.7 for a metal's p."}, "notes": ["Our DFT code projects the states on free atoms' orbitals, made orthogonal by Löwdin's method, and our own script averages over energy, so counts and shares are approximate.", "A shell's centre is the mean energy of the middle 80% of its filled states, over all its element's atoms, and its marks are the means around their 10% and 90% points. Its count includes its share of the bonds, so a formally empty shell has one too.", "Energies are from the Fermi level, and states are counted down to −12 eV, or −17 for La 5d, Bi 6s, Bi 6p, As 4s and As 4p. A shell may have gaps between its marks, so its centre is a mean and needn't be a level. Weight in a distant band can pull a mark far out, and the centre too.", "Densities of states are of both spins, and are converged to about 5%, except beside narrow peaks and in dips. Those at the Fermi level are averaged over about 0.1 eV, so beside a steep edge they take in its tail.", "The rest of the states lies in shells that aren't named, such as most elements' outer s, or in no orbital, as between the atoms. Most metals' empty p shells aren't projected on, so their neighbours' counts and shares take in part of that weight.", "The d shell of La is wide enough to take in part of the neighbours' states, so its weight in the filled states and at the Fermi level can be too high.", "The f shell of La is empty in the free atom, so its count is mixed in from other states, and its weight in the filled states and at the Fermi level depends much on the projection.", "These states are calculated without spin–orbit coupling, which would split Bi 6p."], "values": {"filled_shells": {"La 5d": {"electrons_per_atom": 1.9, "centre_eV": null, "lower_mark_eV": null, "upper_mark_eV": -0.9}, "La 4f": {"electrons_per_atom": 0.2, "centre_eV": -1.18, "lower_mark_eV": -3.6, "upper_mark_eV": -0.4}, "Bi 6s": {"electrons_per_atom": 1.6, "centre_eV": -10.18, "lower_mark_eV": -10.5, "upper_mark_eV": -9.9}, "Bi 6p": {"electrons_per_atom": 3.7, "centre_eV": -1.65, "lower_mark_eV": -2.7, "upper_mark_eV": -0.8}, "As 4s": {"electrons_per_atom": 1.6, "centre_eV": -9.8, "lower_mark_eV": -10.0, "upper_mark_eV": -9.7}, "As 4p": {"electrons_per_atom": 3.9, "centre_eV": -1.82, "lower_mark_eV": -2.7, "upper_mark_eV": -1.1}}, "states_at_the_fermi_level_per_eV_per_atom": 0.081, "mean_states_per_eV_per_atom_in_ranges_from_the_fermi_level": {"−1.5 to 0 eV": 0.75, "−0.3 to 0 eV": 0.092, "0 to 0.3 eV": 0.08, "0 to 1.5 eV": 0.37}, "shares_at_the_fermi_level_percent": {"La 5d": 44, "Bi 6p": 38, "La 4f": 12, "As 4p": 3, "the rest": 2}, "states_at_the_fermi_level_per_eV_per_atom_of_its_element": {"La 5d": 0.072, "La 4f": 0.02, "Bi 6s": 0.0, "Bi 6p": 0.078, "As 4s": 0.0, "As 4p": 0.025}}, "structure": {"cell": {"a": 4.63, "c": 32.652}, "sites": [["La", "2a", 0, 0, 0], ["La", "4e", 0, 0, 0.1999], ["La", "4e", 0, 0, 0.4053], ["Bi", "4e", 0, 0, 0.0992], ["Bi", "4e", 0, 0, 0.3018], ["As", "2b", 0, 0, 0.5]], "relaxed_in": "r²SCAN+rVV10", "starting_structure": "a calculated one from the Alexandria database"}, "ground_state": {"method": "r²SCAN+rVV10", "program": "our DFT code", "energy_above_hull_meV_per_atom": 31, "magnetic_order": "none"}, "notes_on_the_results": {"notes": ["Part of La 5d lies far down, among the s bands, which pull its lower mark down to −7.2 eV, and can pull its centre too, which comes out at −1.94 eV, so neither is given as a value.", "Within 1.5 eV of the Fermi level the density of states, per eV and atom and averaged over about 0.1 eV, is highest (2.19) at the lower end of that range. Within 1.5 eV of the Fermi level it is lowest (0.058) at +0.05 eV.", "The remaining notes are on the crystal's structure and ground state.", "Spin–orbit coupling takes the ground state's density of states at the Fermi level from 0.08 to 0.14 per eV per atom."]}, "run_times": {"this_property": ["Our DFT code, r²SCAN+rVV10 single point with density of states (10 atoms, 8×8×8 k-mesh, 14×14×14 k-mesh for the density of states): 59 s on 16 vCPUs (AMD EPYC)."]}}